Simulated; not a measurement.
{"formula": "PbZrO4", "space_group": "I4_1md", "property": "spontaneous polarisation and its reversal", "method": {"name": "r²SCAN, by the Berry phase along a path from a relaxed non-polar structure, at 0 K", "program": "The DFT code, with our own scripts for that structure, the path, the branch and the barrier", "known_error": "No measurement tests this route's polarisation, but those of 22 ferroelectric phases were typically 28% from the measured ones in our tests."}, "notes": ["The polarisation by this route is the change from the reference, a non-polar structure halfway to the reversed crystal, on the one branch that the Berry phase follows over 7 points of a path from there to the crystal, which are interpolated and not relaxed. It is the charge that this route carries, and one that moves other atoms, or turns whole molecules, can give another size or the opposite sign.", "The reference was relaxed with its symmetry held, and is given with its own axes, origin and order of sites.", "The shifts of the crystal's sites run from the reference to the crystal, and are measured from the mean of the O atoms.", "The ideal field comes from the path's steepest slope of the energy against the polarisation, with the whole crystal turning over at once. Real crystals switch at far lower fields, by moving the walls between domains, if they don't break down first.", "References were sought only in the crystal's primitive cell. An antipolar order that needs a larger cell wasn't tried, and could lie far lower, even below the crystal.", "Where a cation has a lone pair, as Pb, Bi and Sn can, r²SCAN can greatly overstate the polar distortion, as it did in PbTiO₃ and Sn₂P₂S₆.", "The values leave out spin–orbit coupling.", "The remaining notes are on the crystal's structure and ground state.", "The gap in r²SCAN is typically 20 to 30% too narrow, by our tests."], "caution": "Some of these results are doubtful; see the notes after them.", "values": {"spontaneous_polarisation_μC_per_cm2": null, "switching_barrier_upper_bound_meV_per_atom": 333, "polar_well_depth_upper_bound_meV_per_atom": 292, "ideal_switching_field_upper_bound_MV_per_cm": 88.7, "polarisation_by_this_route_μC_per_cm2": 136, "its_components_along_the_axes_μC_per_cm2": {"c": -136}, "quanta_between_branches_μC_per_cm2": {"c": 66.5}, "shifts_along_the_polarisation_Å": {"Pb": 0.83, "Zr": 0.87, "O1": -0.46, "O2": 0.46}, "reference_band_gap_eV": 1.88, "reference_energy_above_the_crystal_meV_per_atom": 292, "reference_structure": {"space_group": "I4_1/amd", "origin_choice": 2, "cell": {"a": 6.947, "c": 7.221}, "sites": [["Pb", "4a", 0, 0.75, 0.125], ["Zr", "4b", 0, 0.25, 0.375], ["O", "16h", 0, 0.045, 0.1898]]}}, "structure": {"cell": {"a": 6.94, "c": 6.709}, "sites": [["Pb", "4a", 0, 0, 0], ["Zr", "4a", 0, 0, 0.4937], ["O", "8b", 0, 0.3033, 0.5061], ["O", "8b", 0, 0.3074, 0.9905]], "relaxed_in": "r²SCAN", "starting_structure": "a calculated one from the Alexandria database"}, "ground_state": {"method": "r²SCAN", "program": "dft", "energy_above_hull_meV_per_atom": 67, "magnetic_order": "none"}, "notes_on_the_results": {"notes": ["The polarisation is given as this route's and not as the crystal's, since a path with a barrier of over 300 meV per atom doesn't show that a field could reverse the crystal.", "The path has a hump, 57% of the way from the crystal to the reference. It may be far smaller or absent on a better path, and another route could be easier. Without the hump, the barrier would be the reference's own height.", "The path has a gap at every point that was calculated.", "Another reference, in space group I4_1/amd, lies 437 meV per atom above the crystal. It gives no polarisation, since it has no gap, or one under 0.15 eV, in r²SCAN (whose gaps are usually too narrow).", "The remaining notes are on the crystal's structure and ground state.", "Another structure of this formula, one built by analogy with a form of ZrGeO₄, in space group I4_1/a, lies 20 meV per atom below the crystal."]}, "run_times": {"this_property": ["r²SCAN relaxation, 4 runs (12 atoms): from 8 s (4×4×4 k-mesh, 2 steps) to 12 s (4×4×4 k-mesh, 9 steps) on 4 vCPUs (Intel Xeon), summing to 41 s.", "r²SCAN single point, 2 runs (12 atoms): 6 s (192 k-points) and 10 s (6×6×6 k-mesh) on 4 vCPUs.", "r²SCAN single point with band energies, 5 runs (12 atoms): from 6 s (5×5×5 k-mesh, bands at 7 k-points) to 16 s (5×5×5 k-mesh, bands at 67 k-points) on 4 vCPUs (Intel Xeon), summing to 50 s.", "r²SCAN single point with band energies (12 atoms, 5×5×5 k-mesh, bands at 350 k-points): 11 s on 16 vCPUs (Intel Xeon).", "r²SCAN single point with Berry-phase polarisation, 7 runs (12 atoms, 6×6×6 k-mesh): 8 to 15 s each on 4 vCPUs, summing to 68 s.", "Together these used 15 vCPU-minutes."]}}